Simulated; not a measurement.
{"formula": "NbN", "space_group": "I4_1md", "property": "second-order optical susceptibility", "method": {"name": "r²SCAN perturbation theory to third order, for the electrons at low frequency with the ions held", "program": "The DFT code, with our own scripts for the figures over directions", "known_error": "In our tests on CdTe, ZnGeP₂, GaAs and ZnO, whose gaps in r²SCAN are under 1.5 eV, the largest entries were 1.2, 1.2, 1.35 and 3.2 times those measured with infrared light (ZnO's by Zu et al., arXiv:2304.14532), and a smaller entry was far rougher."}, "notes": ["The response has local fields but no excitons, and keeps r²SCAN's own gap, which is about 0.7 eV on its k-mesh, though a mesh can miss the band edges.", "d is half of χ⁽²⁾, in Voigt's notation with x, y and z along a, b and c. Symmetry, and Kleinman's at low frequency, gives the entries that aren't listed, and all change sign in the inverted crystal.", "A powder's d is Kurtz and Perry's root mean square over orientations, which ignores phase matching. The largest d is a size, without its sign."], "caution": "The crystal's structure or ground state is in some doubt; see the notes after the results.", "structure": {"cell": {"a": 2.904, "c": 10.308}, "sites": [["Nb", "4a", 0, 0, 0], ["N", "4a", 0, 0, 0.4184]], "relaxed_in": "r²SCAN", "starting_structure": "a calculated one from the Alexandria database"}, "values": {"powder_d_pm_per_V": 195, "largest_d_with_pump_and_harmonic_polarised_alike_pm_per_V": 231, "light_polarised_for_that_d": "at θ = 52° from z, at any φ", "d_pm_per_V": {"d31": 188, "d33": 65.1}, "refractive_indices_for_light_polarised": {"across c": 4.799, "along c": 4.532}, "miller_ratio_pm_per_V": 0.02}, "ground_state": {"method": "r²SCAN", "program": "dft", "energy_above_hull_meV_per_atom": 40, "magnetic_order": "none"}, "notes_on_the_results": {"notes": ["Miller's ratio is the powder's d over the cube of the mean linear susceptibility. The run bounds its own numerical error at 0.10 pm/V in an entry of d.", "The remaining notes are on the crystal's structure and ground state.", "The crystal lies 40 meV per atom above another structure of this formula, one built by analogy with a form of TaN, in space group P-62m.", "Another structure of this formula, one from the Materials Project in space group P-6m2, lies 34 meV per atom below the crystal.", "At its size, the gap in r²SCAN is typically 20 to 40% too narrow, by our tests, and can be under half the real one."]}, "run_times": {"this_property": ["r²SCAN DFPT Raman tensors and χ⁽²⁾ with their ground state (4 atoms, 8×8×8 k-mesh, 21×21×21 k-mesh for the density and further k-points of its own for the field's response): 2.0 min on 16 vCPUs (Intel Xeon)."]}}